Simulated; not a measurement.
{"formula": "Ba5SrAu5", "space_group": "C2/m", "property": "surface energy and work function", "of": {"face": "(0 0 1)", "termination": "half a plane of Ba, with BaAu at 1.53 Å beneath it as cut"}, "method": {"name": "r²SCAN on a slab", "program": "dft", "known_error": "In our r²SCAN tests, work functions were 0.2 eV too low on average and up to 0.7 (37 faces of 16 crystals), and five elements' mean surface energies within 21% of measurement; compounds' are untested."}, "notes": ["The surface stress is rough: in our test on one face of a metal, it went from 0.8 to 1.9 N/m with the mesh and the thickness.", "The cut leaves half of one plane on each side, and a face that ends in a whole plane can have very different values.", "The cut breaks 8.2 Ba–Au (3.26 to 3.35 Å) bonds per nm², for the two new faces together.", "The slab is bare and stoichiometric. A learned potential (PET-OMat) chose its cut and starting positions, from which r²SCAN relaxed it. A reconstruction may have been missed, and no other thickness was tried.", "The values leave out spin–orbit coupling."], "structure": {"cell": {"a": 14.807, "b": 6.574, "c": 9.35, "beta": 108.52}, "sites": [["Ba", "2a", 0, 0, 0], ["Ba", "4i", 0.3261, 0, 0.1719], ["Ba", "4i", 0.3292, 0, 0.6566], ["Sr", "2c", 0, 0, 0.5], ["Au", "2d", 0, 0.5, 0.5], ["Au", "4i", 0.1592, 0, 0.334], ["Au", "4i", 0.1634, 0, 0.8278]], "relaxed_in": "r²SCAN", "starting_structure": "a calculated one from the Alexandria database", "slab": {"atoms": 44, "thickness_A": 17.7, "surface_cell": {"a": 8.1, "b": 12.33, "gamma": 103.0}}}, "values": {"surface_energy_J_per_m2": 0.46, "work_function_eV": 2.38, "tensile_surface_stress_averaged_over_directions_N_per_m": 0.2, "outer_atoms_move_out_from_slab_middle_A": {"Ba": -0.18}}, "ground_state": {"method": "r²SCAN", "program": "dft", "energy_above_hull_meV_per_atom": 35, "magnetic_order": "none"}, "notes_on_the_results": {"notes": ["Another cut of this face gives 0.46 J/m², as the mean of its two sides."]}, "run_times": {"this_property": ["The learned potential PET-OMat, first guess at the structure, which DFT may not use (11 atoms): 9 s on 4 vCPUs (AMD EPYC).", "The learned potential PET-OMat, screening and relaxations of candidate slabs, 3 runs (at most 112 atoms): from 35 s (1 face) to 3.0 min (15 faces) on 16 vCPUs (Intel Xeon), summing to 4.4 min.", "r²SCAN relaxation in a fixed cell, 4 runs (cell with vacuum, 4 steps): from 50 s (44 atoms, 12 k-points) to 2.2 min (44 atoms, 15 k-points) on 16 vCPUs, summing to 6.3 min.", "r²SCAN single point, 8 runs: from 26 s (11 atoms, 648 k-points) to 3.4 min (44 atoms, 27 k-points, cell with vacuum) on 16 vCPUs, summing to 10 min.", "Together these used 5.6 vCPU-hours.", "These runs were for 4 cuts of its faces together."]}}